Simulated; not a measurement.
{"material": "amorphous SiO₂/largely crystalline HfO₂ with an oxide layer of 50% Hg and 50% Zr", "family": "dipole layers between amorphous silica and largely crystalline hafnia", "design": {"dopant": "Zr", "codopant": "Hg", "share": 50}, "added_cations_1e14_per_cm2": {"Hg": 3.63, "Zr": 3.63}, "method": "Learned potentials made this structure. NEP89 quenched the two films, and PET-MAD relaxed them, and then, with every mass set to 25 u, melted the middle of the stack at 5000 K, held it at 3200 K for 4.5 ps, cooled it to 1400 K in 9 ps and then to 100 K, and relaxed it. r²SCAN at 500 eV (PAW, Γ point, dipole correction) then relaxed it for up to 12 steps, towards 0.12 eV/Å. Atoms tagged 0 stayed where the potentials put them, and those tagged 2 moved as one body. The undoped stacks' and crystalline oxides' values were calculated beforehand in the DFT code, with the same PAW files. A threshold shift is the vacuum step of a blank, which is the same stack with a layer of HfO₂, less this stack's.", "check_against_measurements": "This method missed its check: for six elements, differences between mean shifts were 0.32 V off, where 0.25 was allowed and predicting no change gives 0.44. That supports a large change's direction, and not its size. The other quantities are unchecked. No measured shift was compared for Hg. No measured shift was compared for Zr.", "limits": "There is no silicon channel, gate metal or fixed charge, and the layer was put at the interface by hand. The potentials have no explicit long-range electrostatics. PET-MAD's energies favour large dipoles more than r²SCAN's do, so it probably exaggerates differences between layers. The slab's free faces can set its gap. The melt's height is fixed by an assumed volume for each oxide, which the added thickness mostly repeats.", "note": "This is one small glass. Its step scatters from glass to glass by 0.6 to 1.2 V, depending on the layer, so only the mean of many is a prediction. A state's shares are as the DFT code divides it among the atoms, and another division would give other shares.", "zero_of_the_shifts": "The blank only adds HfO₂ to HfO₂, which should shift nothing, yet its vacuum step lies 0.26 ± 0.05 V from that of the stack with no layer, for an unknown cause. So the zero of these shifts is unsure by about that much, and those from the blank were mostly more negative than the measured ones.", "r2SCAN": {"vacuum_step_hafnia_less_silica_eV": -0.889, "slab_gap_eV": 1.578, "highest_filled_state_shares": {"O": 0.94, "Si": 0.0, "Hf": 0.04, "Zr": 0.02, "Hg": 0.0}, "lowest_empty_state_shares": {"O": 0.43, "Si": 0.0, "Hf": 0.03, "Zr": 0.02, "Hg": 0.52}, "threshold_shift_V": -0.062, "largest_force_left_eV_per_angstrom": 0.67, "dopants": {"Hg": {"effective_coordination_number": 2.33, "oxygen_bond_angstrom": 2.07, "share_of_its_oxygens_on_Si": 0.5, "share_of_its_oxygens_on_Hf": 0.4}, "Zr": {"effective_coordination_number": 5.15, "oxygen_bond_angstrom": 2.072, "share_of_its_oxygens_on_Si": 0.28, "share_of_its_oxygens_on_Hf": 0.67}}, "Si_O_Si_bridges": 41, "oxygens_on_one_Si": 14, "O_O_bonds": 0}, "structure_from_the_learned_potentials": {"cell_angstrom": [10.5, 10.5, 29.0], "elements": "O O O O Si O O Si O O O Si O O Si O O Si O O O O O O O O O O Si O Si O Si O O Si O Si O O O O Si O Si O O Si O O Si Si Si O O Si O O O O O Si Si O Si Si O Si Si Si O O O O O O O O O O Hf Hf Hf Hf Hf O Hf O O Hf Hf O O O O O O O O Hf O O O Hf Hf O Hf O O Hf Hf O Hf O O Hf O O O O O O Hf O O Hf Hf Hf O O Hf Hf Hf O Hf O O O O O O O O O Zr Hg O O O O Zr O O O O O Hg O O Hg O Zr Hg Zr", "tags": "01000010101100001000110010110110011101110110101010101000111111100011011021212121222121112212122222112212122111122221211112211211211122221111122111111111111111111111", "positions_angstrom": [[1.927, 1.31, 7.622], [9.166, 8.166, 11.161], [3.949, 4.829, 5.851], [0.362, 1.265, 5.501], [1.901, 1.433, 5.989], [4.692, 8.739, 5.367], [6.828, 5.718, 9.274], [2.369, 4.428, 5.981], [5.025, 0.158, 15.493], [0.579, 6.617, 7.425], [3.992, 5.96, 14.289], [8.328, 9.534, 15.057], [9.398, 4.539, 7.202], [5.057, 4.369, 8.052], [8.849, 8.543, 6.047], [2.846, 0.21, 5.475], [1.978, 7.475, 13.754], [0.757, 1.27, 8.738], [10.086, 7.746, 5.325], [2.122, 8.178, 5.846], [8.93, 8.993, 13.614], [8.006, 0.577, 15.035], [7.41, 8.107, 5.414], [7.438, 3.297, 8.427], [5.623, 1.382, 11.709], [5.612, 6.641, 6.66], [3.186, 5.547, 9.837], [1.815, 7.246, 10.643], [5.364, 5.053, 6.621], [3.366, 2.621, 10.994], [4.864, 2.826, 11.637], [6.166, 9.104, 7.485], [8.04, 3.655, 6.95], [5.757, 3.643, 10.541], [0.253, 5.305, 9.535], [0.594, 0.322, 11.566], [9.86, 1.13, 7.934], [8.601, 9.39, 12.054], [6.901, 8.722, 15.3], [1.014, 2.656, 9.586], [2.357, 2.89, 5.427], [9.481, 0.208, 11.756], [1.614, 5.628, 10.391], [6.804, 4.389, 6.14], [4.327, 0.954, 16.735], [1.598, 4.3, 7.436], [4.884, 8.207, 16.614], [5.981, 8.136, 6.177], [7.012, 9.668, 11.79], [1.528, 5.65, 5.226], [5.256, 9.085, 15.292], [9.491, 1.085, 6.347], [6.269, 4.217, 9.147], [8.904, 10.156, 5.895], [3.611, 9.394, 7.673], [0.962, 7.053, 5.908], [8.121, 0.494, 17.914], [0.85, 0.14, 9.918], [1.06, 1.825, 12.004], [9.604, 9.094, 15.97], [1.508, 4.444, 11.52], [6.398, 0.336, 10.78], [3.494, 7.083, 10.408], [8.875, 8.168, 7.621], [4.966, 9.235, 8.564], [0.256, 5.11, 7.94], [4.056, 7.174, 11.914], [1.774, 2.892, 11.036], [3.306, 9.262, 6.073], [3.607, 7.284, 13.488], [5.268, 10.289, 9.713], [8.444, 2.309, 6.127], [2.556, 6.497, 23.712], [4.507, 8.561, 13.98], [2.552, 1.248, 23.715], [4.83, 3.515, 13.07], [6.054, 8.937, 23.77], [5.996, 2.576, 20.019], [4.301, 1.287, 21.76], [2.991, 1.717, 16.322], [9.555, 5.126, 22.24], [4.304, 2.541, 23.344], [0.805, 7.789, 23.342], [9.528, 4.151, 18.444], [7.803, 7.79, 23.342], [1.089, 3.028, 18.403], [2.856, 8.597, 17.581], [9.589, 0.056, 20.057], [7.803, 1.29, 21.76], [0.804, 2.539, 23.343], [0.686, 1.42, 19.614], [2.555, 8.938, 23.774], [7.586, 3.137, 18.22], [0.806, 4.011, 21.954], [0.8, 1.289, 21.758], [2.554, 3.689, 23.772], [9.553, 6.494, 23.712], [7.801, 6.54, 21.758], [2.276, 9.245, 15.8], [6.655, 6.981, 16.887], [6.052, 6.496, 23.712], [9.554, 3.685, 23.766], [2.512, 0.601, 20.135], [2.556, 10.376, 22.245], [1.058, 6.902, 19.51], [6.054, 1.248, 23.715], [6.054, 5.126, 22.241], [3.788, 3.186, 18.961], [2.914, 8.108, 19.656], [9.552, 9.402, 18.23], [5.667, 3.908, 18.479], [7.804, 9.263, 21.954], [6.054, 10.376, 22.245], [9.555, 8.934, 23.766], [6.055, 3.688, 23.769], [7.691, 1.484, 19.648], [4.302, 6.538, 21.755], [6.748, 5.91, 15.216], [9.478, 2.612, 19.806], [2.847, 6.567, 17.64], [6.076, 0.121, 20.133], [4.304, 4.011, 21.955], [4.304, 7.788, 23.342], [1.637, 4.001, 15.991], [0.545, 5.525, 18.119], [7.804, 2.541, 23.343], [7.736, 1.984, 16.426], [7.946, 6.858, 19.659], [4.304, 9.261, 21.956], [2.583, 5.454, 20.038], [4.483, 6.763, 19.694], [4.436, 1.248, 19.64], [9.556, 10.376, 22.243], [0.808, 9.262, 21.956], [2.554, 5.126, 22.242], [7.804, 4.012, 21.953], [4.38, 4.168, 16.638], [9.666, 7.9, 19.763], [5.54, 1.788, 17.467], [9.401, 5.308, 20.151], [0.446, 0.557, 17.794], [9.554, 1.244, 23.715], [0.803, 6.537, 21.758], [5.36, 5.968, 17.974], [5.251, 4.423, 14.858], [8.03, 6.808, 10.308], [0.894, 8.44, 18.084], [1.283, 9.764, 12.54], [0.565, 0.805, 14.814], [9.537, 2.938, 16.556], [0.854, 9.402, 14.503], [3.92, 10.428, 17.975], [6.768, 3.202, 15.276], [4.497, 7.884, 9.424], [6.127, 7.784, 19.854], [7.914, 8.198, 17.918], [1.284, 5.706, 14.807], [7.625, 0.801, 9.847], [8.011, 5.665, 17.944], [8.383, 9.718, 8.84], [5.956, 5.176, 20.156], [2.541, 4.512, 17.803], [9.024, 5.595, 14.839], [0.959, 1.996, 16.327]]}, "structure_after_r2SCAN": {"cell_angstrom": [10.5, 10.5, 29.0], "elements": "O O O O Si O O Si O O O Si O O Si O O Si O O O O O O O O O O Si O Si O Si O O Si O Si O O O O Si O Si O O Si O O Si Si Si O O Si O O O O O Si Si O Si Si O Si Si Si O O O O O O O O O O Hf Hf Hf Hf Hf O Hf O O Hf Hf O O O O O O O O Hf O O O Hf Hf O Hf O O Hf Hf O Hf O O Hf O O O O O O Hf O O Hf Hf Hf O O Hf Hf Hf O Hf O O O O O O O O O Zr Hg O O O O Zr O O O O O Hg O O Hg O Zr Hg Zr", "tags": "01000010101100001000110010110110011101110110101010101000111111100011011021212121222121112212122222112212122111122221211112211211211122221111122111111111111111111111", "positions_angstrom": [[1.927, 1.31, 7.622], [9.272, 8.199, 10.927], [3.949, 4.829, 5.851], [0.362, 1.265, 5.501], [1.901, 1.433, 5.989], [4.692, 8.739, 5.367], [6.766, 5.701, 9.342], [2.369, 4.428, 5.981], [5.234, -0.066, 15.327], [0.579, 6.617, 7.425], [4.396, 5.871, 14.236], [8.529, 9.253, 14.904], [9.398, 4.539, 7.202], [5.057, 4.369, 8.052], [8.849, 8.543, 6.047], [2.846, 0.21, 5.475], [2.239, 7.179, 13.664], [0.757, 1.27, 8.738], [10.086, 7.746, 5.325], [2.122, 8.178, 5.846], [9.076, 8.734, 13.447], [8.199, 0.302, 14.877], [7.41, 8.107, 5.414], [7.438, 3.297, 8.427], [5.652, 1.293, 11.73], [5.612, 6.641, 6.66], [3.168, 5.475, 9.701], [1.921, 7.168, 10.692], [5.364, 5.053, 6.621], [3.392, 2.532, 10.905], [4.869, 2.711, 11.58], [6.166, 9.104, 7.485], [8.04, 3.655, 6.95], [5.768, 3.557, 10.528], [0.265, 5.297, 9.54], [0.694, 0.244, 11.541], [9.86, 1.13, 7.934], [8.714, 9.307, 11.955], [7.089, 8.476, 15.174], [0.992, 2.645, 9.596], [2.357, 2.89, 5.427], [9.59, 0.144, 11.794], [1.647, 5.576, 10.37], [6.804, 4.389, 6.14], [4.52, 0.723, 16.563], [1.598, 4.3, 7.436], [5.055, 7.99, 16.45], [5.981, 8.136, 6.177], [7.115, 9.602, 11.778], [1.528, 5.65, 5.226], [5.458, 8.86, 15.133], [9.491, 1.085, 6.347], [6.262, 4.192, 9.147], [8.904, 10.156, 5.895], [3.611, 9.394, 7.673], [0.962, 7.053, 5.908], [8.334, 0.22, 17.767], [0.89, 0.118, 9.889], [1.159, 1.743, 12.002], [9.824, 8.834, 15.796], [1.576, 4.389, 11.505], [6.46, 0.272, 10.796], [3.565, 6.964, 10.326], [8.875, 8.168, 7.621], [4.966, 9.235, 8.564], [0.256, 5.11, 7.94], [4.253, 6.897, 11.785], [1.809, 2.834, 11.011], [3.306, 9.262, 6.073], [3.885, 7.092, 13.349], [5.321, 10.241, 9.736], [8.444, 2.309, 6.127], [2.779, 6.189, 23.586], [4.718, 8.416, 13.787], [2.775, 0.94, 23.589], [4.775, 3.367, 13.035], [6.277, 8.629, 23.644], [6.224, 2.293, 19.863], [4.524, 0.979, 21.634], [3.192, 1.494, 16.131], [9.778, 4.818, 22.114], [4.527, 2.233, 23.218], [1.028, 7.481, 23.216], [9.745, 3.869, 18.437], [8.026, 7.482, 23.216], [1.278, 2.756, 18.262], [3.056, 8.338, 17.436], [9.824, -0.237, 19.904], [8.026, 0.982, 21.634], [1.028, 2.231, 23.217], [0.902, 1.124, 19.502], [2.778, 8.63, 23.648], [7.823, 2.836, 18.061], [1.029, 3.703, 21.828], [1.023, 0.981, 21.632], [2.778, 3.381, 23.646], [9.776, 6.186, 23.586], [8.024, 6.232, 21.632], [2.485, 9.028, 15.656], [6.796, 6.804, 16.843], [6.276, 6.188, 23.586], [9.778, 3.377, 23.64], [2.72, 0.3, 19.979], [2.78, 10.068, 22.119], [1.291, 6.668, 19.4], [6.277, 0.94, 23.589], [6.277, 4.818, 22.115], [4.026, 2.881, 18.796], [3.153, 7.817, 19.5], [9.782, 9.125, 18.098], [5.916, 3.65, 18.386], [8.027, 8.955, 21.828], [6.277, 10.068, 22.119], [9.778, 8.626, 23.64], [6.278, 3.38, 23.643], [7.898, 1.185, 19.548], [4.525, 6.23, 21.629], [7.035, 5.687, 15.172], [9.698, 2.314, 19.716], [2.995, 6.322, 17.423], [6.293, -0.165, 19.984], [4.527, 3.703, 21.829], [4.527, 7.48, 23.216], [1.692, 3.82, 15.875], [0.749, 5.248, 18.066], [8.028, 2.233, 23.217], [7.775, 1.6, 16.311], [8.183, 6.578, 19.561], [4.527, 8.953, 21.83], [2.822, 5.158, 19.834], [4.733, 6.484, 19.59], [4.652, 0.958, 19.552], [9.779, 10.068, 22.117], [1.031, 8.954, 21.83], [2.778, 4.818, 22.116], [8.027, 3.704, 21.827], [4.507, 3.892, 16.458], [9.896, 7.619, 19.636], [5.776, 1.562, 17.214], [9.592, 5.011, 20.043], [0.637, 0.32, 17.635], [9.778, 0.936, 23.589], [1.026, 6.229, 21.632], [5.492, 5.671, 17.815], [5.405, 4.189, 14.758], [8.092, 6.825, 10.164], [1.107, 8.191, 17.956], [1.427, 9.63, 12.428], [0.751, 0.582, 14.701], [9.684, 2.721, 16.311], [1.051, 9.193, 14.376], [4.131, 10.221, 17.807], [6.956, 2.946, 15.11], [4.51, 7.852, 9.378], [6.369, 7.516, 19.546], [8.18, 7.915, 17.745], [1.878, 5.477, 14.784], [7.672, 0.809, 9.889], [8.194, 5.369, 17.857], [8.372, 9.746, 8.804], [6.192, 4.908, 20.026], [2.747, 4.274, 17.772], [8.841, 4.5, 15.399], [1.193, 1.738, 16.207]]}, "run_times": ["melt and quench of 2 cells with the learned potential PET-MAD, 64 runs (164 atoms): 2,432 to 6,068 s each on 4 vCPUs (AMD EPYC, Intel Xeon).", "r²SCAN relaxation, 117 runs (164 atoms): 139 to 2,108 s each on 16 vCPUs (AMD EPYC, Intel Xeon).", "HSE06 single point, 2 runs (164 atoms): 415 to 482 s each on 16 vCPUs (AMD EPYC)."]}